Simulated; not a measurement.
{"formula": "CdSnP2", "space_group": "I-42d", "property": "relaxed structure and ground state", "method": {"name": "PBEsol", "program": "VASP 6.6.1", "in_general": "The crystal is relaxed with density functional theory in VASP, a plane-wave PAW code, using PBEsol, a GGA functional, with spin. DFT starts from a learned potential's guess (PET-MAD or PET-OMat) where that lies near the starting structure, and from the starting structure too where the guess goes far. A few collinear magnetic orders are tried wherever a moment survives, and the relaxation keeps the starting symmetry unless such an order lowers it. All this is at 0 K, for perfectly ordered crystals, without zero-point energy, spin–orbit coupling, a Hubbard U or long-range dispersion forces. VASP gives the energies, forces and stresses, and our own optimiser moves the atoms and the cell, with the stress corrected for the finite cutoff."}, "structure": {"cell": {"a": 5.884, "c": 11.563}, "sites": [["Cd", "4a", 0, 0, 0], ["Sn", "4b", 0, 0, 0.5], ["P", "8d", 0.2539, 0.25, 0.125]], "relaxed_in": "PBEsol", "starting_structure": "a calculated one from the Materials Project", "before_relaxation": {"space_group": "I-42d", "cell": {"a": 5.931, "c": 11.618}, "sites": [["Cd", "4a", 0, 0, 0], ["Sn", "4b", 0, 0, 0.5], ["P", "8d", 0.2582, 0.25, 0.125]]}}, "values": {"volume_Å3_per_atom": 25.02, "density_g_per_cm3": 4.86, "formation_energy_eV_per_atom": -0.086, "band_gap_eV": 0.36, "least_direct_gap_eV": 0.36, "magnetic_order": "none"}, "notes_on_the_results": {"notes": ["Relaxed CdSnP₂: space group I-42d, 8 atoms in the primitive cell, 25.02 Å³ per atom, 4.86 g/cm³", "Neighbours: Cd has 4 P at 2.55 Å [CdP₄ tetrahedron]. Sn has 4 P at 2.52 Å [SnP₄ tetrahedron]. P has 2 Sn at 2.52 Å and 2 Cd at 2.55 Å.", "Formation energy: −0.086 eV per atom, from hcp Cd (space group P6_3/mmc), white Sn (space group I4_1/amd; PBEsol puts this form 30 meV per atom lower than grey Sn) and black P (space group Cmce; measured enthalpies start from red P or else from white P, which lies higher).", "Magnetism: no moments survive from a start with parallel spins.", "Band gap (PBEsol): 0.36 eV, direct, at Γ."]}, "run_times": {"this_calculation": ["VASP, PBEsol single point, 3 runs (8 atoms): from 18 s (3×3×3 k-mesh, spin-polarised, light settings) to 48 s (128 k-points) on 16 vCPUs (AMD EPYC), summing to 1.8 min.", "The learned potential PET-OMat, finite-difference Hessian to precondition DFT's relaxation (8 atoms): 9 s on 4 vCPUs (AMD EPYC).", "VASP, PBEsol relaxation (8 atoms, 75 k-points, 3 steps): 62 s on 16 vCPUs (Intel Xeon).", "VASP, PBEsol single point with band energies (8 atoms, 5×5×5 k-mesh, bands at 76 k-points): 1.9 min on 16 vCPUs (AMD EPYC).", "Together these used 77 vCPU-minutes."]}}